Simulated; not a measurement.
{"formula": "Ag2Ti2P2S11", "space_group": "Pnma", "property": "band gap", "method": {"name": "HSE06, without phonons or spin–orbit coupling, but for the values that name the coupling", "program": "dft", "known_error": "In our tests on nine compounds of Cu with an early transition metal, HSE06 was usually too wide, by 0.3 eV on average, and in two such oxides of Ag it was within 0.25."}, "notes": ["HSE06's band edges were sought on its k-mesh, at points where the ground state's bands lie at or near their edges, and where its own levels pointed to a narrower gap. So a place that symmetry doesn't fix is usually taken from those bands, and is only rough.", "Coordinates of k are in the reciprocal axes of the conventional cell."], "structure": {"cell": {"a": 8.496, "b": 6.83, "c": 24.084}, "sites": [["Ag", "4c", 0.0997, 0.25, 0.1942], ["Ag", "4c", 0.1082, 0.25, 0.6928], ["Ti", "8d", 0.2446, 0.5044, 0.9218], ["P", "4c", 0.0012, 0.25, 0.847], ["P", "4c", 0.4954, 0.25, 0.1509], ["S", "4c", 0.1404, 0.25, 0.4842], ["S", "4c", 0.2394, 0.25, 0.343], ["S", "4c", 0.2448, 0.25, 0.8453], ["S", "4c", 0.259, 0.25, 0.9848], ["S", "4c", 0.3799, 0.25, 0.4824], ["S", "4c", 0.3872, 0.25, 0.2254], ["S", "4c", 0.3945, 0.25, 0.7272], ["S", "8d", 0.0399, 0.5035, 0.1068], ["S", "8d", 0.043, 0.0037, 0.6075]], "relaxed_in": "r²SCAN+rVV10", "starting_structure": "a calculated one from the Materials Project"}, "values": {"band_gap_eV": 1.59, "gap_type": "indirect, but nearly direct", "valence_top_at": "near k = (0.4, 0, 0)", "conduction_bottom_at": "Γ", "least_direct_gap_eV": 1.62, "least_direct_gap_at": "near k = (0.3, 0, 0)", "band_gap_with_spin_orbit_eV": 1.58}, "ground_state": {"method": "r²SCAN+rVV10", "program": "dft", "energy_above_hull_meV_per_atom": 0, "band_gap_eV": 0.8, "magnetic_order": "none"}, "notes_on_the_results": {"notes": ["At their nearest, the two edges' k-points lie 0.30 Å⁻¹ apart.", "The gap with spin–orbit coupling is HSE06's, less the 0.01 eV that the coupling takes from the gap in r²SCAN on this structure."]}, "run_times": {"this_property": ["HSE06 single point with band energies (68 atoms, 4 k-points, bands at 8 k-points): 76 s on 32 vCPUs (AMD EPYC).", "r²SCAN single point, 2 runs (68 atoms): 14 s (12 k-points) and 30 s (32 k-points) on 16 vCPUs (AMD EPYC).", "r²SCAN single point with band energies, 2 runs (68 atoms, 18 k-points): 36 s (bands at 22 k-points) and 59 s (bands at 48 k-points) on 16 vCPUs (AMD EPYC).", "r²SCAN+SOC single point with band energies (68 atoms, 12 k-points, with a search for the band edges over many further k-points): 78 s on 16 vCPUs (AMD EPYC).", "Together these used 98 vCPU-minutes.", "Of these, the runs added for a study of the band edges with spin–orbit coupling (methods run: r²SCAN, r²SCAN+SOC) used 58 vCPU-minutes.", "A calculation may also rest on runs that weren't added for it."]}}